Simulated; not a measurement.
{"material": "HfO2 with Y on 9.38% of the cation sites and V on 9.38% of the cation sites, stress-free", "wanted": "its permittivity, stiffness and piezoelectric constants", "series": ["Fluorite oxides with 3 Y on cation sites and 3 V on cation sites, in a cell of 32 formula units, stress-free: the host changes", "HfO2 with 3 X on cation sites and 3 V on cation sites, in a cell of 32 formula units, stress-free: the element X changes", "HfO2 with n Y on cation sites and n V on cation sites, in a cell of 32 formula units, stress-free: the number n changes"], "method": "Plane-wave PAW DFT in our DFT code, at 0 K, in a neutral periodic cell of 32 formula units, Hf26Y3V3O64, with a smooth cutoff centred at 570 eV (510 in HSE06). Structures were searched with the learned potential PET-MAD, and relaxed on the forces of r²SCAN+rVV10. The cations are in one fixed quasi-random arrangement. The search for the tetragonal phase leans against forms in which Hf and Zr lose their eighth bond, so such a form can lie lower. The cell's edges are relaxed and its angles held, but for the monoclinic one. Values in r²SCAN, PBEsol, LDA and HSE06 are each relaxed again in that functional, on its own lattice. Gaps are between the last filled and the first empty level on four k-points that include Γ, after a search for lower electronic states. Optical permittivities and Born charges are by perturbation theory, on k-points that our DFT code refines. The ions' harmonic response, the stiffness and the Berry phases are by finite differences on the k-point (¼, ¼, ¼), and in HSE06 on those four points.", "definitions": "Permittivities are relative and at fixed strain, stiffnesses are at fixed field, and piezoelectric constants are the proper ones. All are those of one domain, with no part from moving walls, hopping defects or a change of phase. Axes 1, 2 and 3 are x, y and z, which lie along or near each cell's a, b and c. In the polar phase a is the long axis, and c points along the polarisation as counted from the fluorite structure. The tetragonal phase has a cell like the fluorite's, and its fourfold axis is that of its largest shift, which is usually a. d33f is along c, with the plane across it clamped. A mean is a third of the trace. The effective polar frequency is that at which one vibration with all the Born charges' strength would give the ions' part of the permittivity. The shifts are means along axis 3, for a field or a strain along it, and linearity is tested only there. Coordinations are Hoppe's effective ones.", "known_errors": ["Mean errors of r²SCAN+rVV10 against measurements at room temperature, with marks that were set beforehand: monoclinic and polar fluorites' static permittivity, 17% on 4 values (mark 25%); bulk yttria-stabilised zirconia's static permittivity, 21% on 4 values (mark 20%) and 44% on 1 change with doping, which misses; doped tetragonal and cubic films' static permittivity, 41% on 6 values (mark 25%), which misses; yttria-stabilised zirconia's optical permittivity, 9% on 1 value (mark 10%).", "For HfO2 and its alloys alone, the sizes were off by these amounts: static permittivity −31 to +145% (8 values).", "For ZrO2 and its alloys alone, the sizes were off by these amounts: static permittivity −11 to +27% (6 values); optical permittivity +9% (1 value).", "Laboratories differ by up to about half on these permittivities. Stiffnesses, piezoelectric constants, strained films and uncompensated vacancies weren't checked against measurements.", "Against denser k-meshes, in one or two doped cells, the semilocal permittivities, stiffnesses and e33 moved by 0.2% at most, and the shears' e by under 2%, but the one k-point splits tetragonal HfO2's two equal principal values by up to 6%.", "In 16 polar cells VASP, along our DFT code's patterns of shifts, differed on average by 2.9% in the ions' part of ε33, 3.7% in e33 and 0.6% in C33.", "In 3 doped hafnias, the standard deviation between two or three quasi-random arrangements was 0 to 2% in the monoclinic phase's mean static permittivity, 1 to 5% in the polar one's, 18 to 39% in the tetragonal one's and 7 to 43% in e33.", "In 5 doped zirconias, the standard deviation between two or three quasi-random arrangements was 0 to 1% in the monoclinic phase's mean static permittivity, 1 to 10% in the polar one's, 2 to 7% in the tetragonal one's and 3 to 32% in e33."], "doubts": ["Some of these results are doubtful; see the notes after them."], "phases": {"polar orthorhombic (Pca2₁)": {"mean_static_permittivity": {"r²SCAN+rVV10": 46.5, "r²SCAN": 31.7, "PBEsol": 116.1, "LDA": 32.5, "HSE06": 28.8}, "static_permittivity_11_22_33": {"r²SCAN+rVV10": [40.9, 42.5, 56.2], "r²SCAN": [24.7, 32.7, 37.6], "PBEsol": [98.3, 111.3, 138.8], "LDA": [27.8, 34.8, 34.9], "HSE06": [23.2, 30.1, 33.1]}, "mean_optical_permittivity": {"r²SCAN+rVV10": 4.96, "r²SCAN": 4.88, "PBEsol": 5.42, "LDA": 5.51, "HSE06": 4.48}, "e33_C_per_m2": {"LDA": -1.6, "HSE06": -1.84}, "e31_C_per_m2": {"LDA": -1.06, "HSE06": -3.39}, "e32_C_per_m2": {"LDA": -0.94, "HSE06": -2.01}, "e15_C_per_m2": {"LDA": -0.48, "HSE06": -1.01}, "e24_C_per_m2": {"LDA": 0.73, "HSE06": 0.44}, "d33_pm_per_V": {"LDA": -3.8, "HSE06": -12.9}, "d31_pm_per_V": {"LDA": -2.0, "HSE06": -24.1}, "d32_pm_per_V": {"LDA": -0.9, "HSE06": -1.1}, "d15_pm_per_V": {"LDA": -12.8, "HSE06": -229.0}, "d24_pm_per_V": {"LDA": 7.2, "HSE06": 8.6}, "d33f_pm_per_V": {"LDA": -4.35, "HSE06": -14.33}, "C11_C22_C33_GPa": {"LDA": [316, 362, 366], "HSE06": [179, 334, 345]}, "C23_C13_C12_GPa": {"LDA": [133, 103, 119], "HSE06": [114, 39, 68]}, "C44_C55_C66_GPa": {"LDA": [73, 45, 91], "HSE06": [56, 11, 69]}, "Hill_bulk_and_shear_moduli_GPa": {"LDA": [189, 81], "HSE06": [131, 44]}, "gap_eV": {"r²SCAN+rVV10": 2.22, "r²SCAN": 2.33, "PBEsol": 1.9, "LDA": 1.72, "HSE06": 3.73}, "lattice_constants_A": {"r²SCAN+rVV10": [5.301, 5.017, 5.068], "r²SCAN": [5.344, 5.03, 5.084], "PBEsol": [5.292, 5.015, 5.066], "LDA": [5.221, 4.972, 5.021], "HSE06": [5.359, 5.032, 5.087]}, "no_value": {"r²SCAN+rVV10": "It's unstable against some strain, so nothing that rests on its stiffness is given.", "r²SCAN": "It's unstable against some strain, so nothing that rests on its stiffness is given.", "PBEsol": "It's unstable against some strain, so nothing that rests on its stiffness is given."}, "what_explains_them_in_r²SCAN+rVV10": {"volume_per_cation_site_A3": 33.7, "density_g_per_cm3": 9.369, "by_element": {"Y": {"coordination": 6.6, "bond_A": 2.262, "bader_charge_e": 2.25, "mean_born_charge_e": 4.04, "shift_against_O_pm_per_MV_per_cm": 2.79}, "Hf": {"coordination": 6.3, "bond_A": 2.115, "bader_charge_e": 2.73, "mean_born_charge_e": 5.27, "shift_against_O_pm_per_MV_per_cm": 2.71}, "V": {"coordination": 4.7, "bond_A": 1.834, "bader_charge_e": 2.37, "mean_born_charge_e": 5.56, "shift_against_O_pm_per_MV_per_cm": 5.25}, "O": {"coordination": 3.0, "bond_A": 2.077, "bader_charge_e": -1.32, "mean_born_charge_e": -2.59}}, "largest_shear_stress_that_the_held_shape_leaves_GPa": 1.8, "anions'_mean_polar_shift_A": 0.206, "effective_polar_frequency_per_cm": 200, "ions'_part_of_the_permittivity_33": {"linear": 51.2, "between fields of ±1 MV/cm": 75.5}}}, "tetragonal (P4₂/nmc)": {"mean_static_permittivity": {"r²SCAN+rVV10": 37.6, "r²SCAN": 38.0, "PBEsol": 38.7, "LDA": 36.1, "HSE06": 34.3}, "static_permittivity's_principal_values": {"r²SCAN+rVV10": [23.4, 39.6, 49.7], "r²SCAN": [23.6, 42.1, 48.4], "PBEsol": [24.9, 42.1, 49.2], "LDA": [24.1, 36.8, 47.4], "HSE06": [23.1, 38.0, 42.0]}, "mean_optical_permittivity": {"r²SCAN+rVV10": 4.89, "r²SCAN": 4.85, "PBEsol": 5.32, "LDA": 5.39, "HSE06": 4.49}, "gap_eV": {"r²SCAN+rVV10": 2.39, "r²SCAN": 2.43, "PBEsol": 2.14, "LDA": 2.09, "HSE06": 3.87}, "lattice_constants_A": {"r²SCAN+rVV10": [5.089, 5.183, 5.063], "r²SCAN": [5.102, 5.205, 5.077], "PBEsol": [5.092, 5.172, 5.062], "LDA": [5.049, 5.108, 5.018], "HSE06": [5.11, 5.198, 5.08]}, "share_of_Hf_and_Zr_with_eight_bonds_of_those_that_vacancies_allow": {"r²SCAN+rVV10": 0.77, "r²SCAN": 0.73, "PBEsol": 0.73, "LDA": 0.81, "HSE06": 0.58}, "no_value": {"r²SCAN+rVV10": "It's unstable against some strain, so nothing that rests on its stiffness is given."}, "what_explains_them_in_r²SCAN+rVV10": {"volume_per_cation_site_A3": 33.39, "density_g_per_cm3": 9.457, "by_element": {"Y": {"coordination": 7.5, "bond_A": 2.303, "bader_charge_e": 2.26, "mean_born_charge_e": 4.05, "shift_against_O_pm_per_MV_per_cm": 1.03}, "Hf": {"coordination": 6.4, "bond_A": 2.124, "bader_charge_e": 2.73, "mean_born_charge_e": 5.3, "shift_against_O_pm_per_MV_per_cm": 1.94}, "V": {"coordination": 4.0, "bond_A": 1.756, "bader_charge_e": 2.33, "mean_born_charge_e": 4.93, "shift_against_O_pm_per_MV_per_cm": 0.54}, "O": {"coordination": 2.9, "bond_A": 2.062, "bader_charge_e": -1.33, "mean_born_charge_e": -2.58}}, "largest_shear_stress_that_the_held_shape_leaves_GPa": 0.9, "anions'_mean_tetragonal_shift_along_a_b_c_A": [0.12, 0.28, 0.08], "effective_polar_frequency_per_cm": 222, "ions'_part_of_the_permittivity_33": {"linear": 42.8, "between fields of ±1 MV/cm": 43.2}}}, "monoclinic (P2₁/c)": {"mean_static_permittivity": {"r²SCAN+rVV10": 21.5, "r²SCAN": 21.7, "PBEsol": 22.7, "LDA": 22.6, "HSE06": 20.9}, "static_permittivity's_principal_values": {"r²SCAN+rVV10": [16.9, 22.9, 24.9], "r²SCAN": [16.8, 23.0, 25.3], "PBEsol": [17.8, 24.1, 26.3], "LDA": [17.5, 24.3, 25.9], "HSE06": [16.1, 21.7, 24.9]}, "mean_optical_permittivity": {"r²SCAN+rVV10": 4.88, "r²SCAN": 4.82, "PBEsol": 5.32, "LDA": 5.42, "HSE06": 4.42}, "Hill_bulk_and_shear_moduli_GPa": {"r²SCAN+rVV10": [189, 84]}, "gap_eV": {"r²SCAN+rVV10": 2.15, "r²SCAN": 2.2, "PBEsol": 1.87, "LDA": 1.8, "HSE06": 3.58}, "lattice_constants_A": {"r²SCAN+rVV10": [5.327, 5.095, 5.147], "r²SCAN": [5.355, 5.114, 5.151], "PBEsol": [5.321, 5.095, 5.15], "LDA": [5.254, 5.045, 5.117], "HSE06": [5.36, 5.123, 5.147]}, "what_explains_them_in_r²SCAN+rVV10": {"angles_deg": [90.0, 90.0, 98.4], "volume_per_cation_site_A3": 34.55, "density_g_per_cm3": 9.137, "by_element": {"Y": {"coordination": 6.5, "bond_A": 2.24, "bader_charge_e": 2.23, "mean_born_charge_e": 3.93, "shift_against_O_pm_per_MV_per_cm": 0.51}, "Hf": {"coordination": 6.5, "bond_A": 2.118, "bader_charge_e": 2.72, "mean_born_charge_e": 5.23, "shift_against_O_pm_per_MV_per_cm": 0.65}, "V": {"coordination": 4.5, "bond_A": 1.824, "bader_charge_e": 2.37, "mean_born_charge_e": 5.57, "shift_against_O_pm_per_MV_per_cm": 0.88}, "O": {"coordination": 3.1, "bond_A": 2.079, "bader_charge_e": -1.32, "mean_born_charge_e": -2.57}}, "largest_shear_stress_that_the_held_shape_leaves_GPa": 3.0, "effective_polar_frequency_per_cm": 313, "ions'_part_of_the_permittivity_33": {"linear": 17.9, "between fields of ±1 MV/cm": 18.0}}}}, "changes": {"from": "HfO2, stress-free", "the polar phase's mean static permittivity": {"r²SCAN+rVV10": 25.6, "r²SCAN": 10.1, "PBEsol": 93.8, "LDA": 11.4, "HSE06": 8.0, "methods_agree_on_the_sign": "yes"}, "the polar phase's e33, in C/m²": {"LDA": -0.13, "HSE06": -0.54, "methods_agree_on_the_sign": "yes"}, "the polar phase's d33 with its plane clamped, in pm/V": {"LDA": -0.71, "HSE06": -11.22, "methods_agree_on_the_sign": "yes"}, "the tetragonal phase's mean static permittivity": {"r²SCAN+rVV10": -42.0, "r²SCAN": -84.1, "PBEsol": -46.7, "LDA": -20.1, "HSE06": -47.0, "methods_agree_on_the_sign": "yes"}, "the monoclinic phase's mean static permittivity": {"r²SCAN+rVV10": 4.2, "r²SCAN": 4.1, "PBEsol": 4.5, "LDA": 5.1, "HSE06": 3.9, "methods_agree_on_the_sign": "yes"}}, "r²SCAN+rVV10_structure_of_the_polar_phase": {"cell_A": [[10.603, 0.0, 0.0], [0.0, 10.034, 0.0], [0.0, 0.0, 10.136]], "fractional_positions": {"Y": "0.9937 0.9918 0.9909; 0.5102 0.7519 0.7450; 0.4908 0.4908 0.5003", "Hf": "0.9828 0.9979 0.5000; 0.0060 0.7533 0.7397; 0.0121 0.7584 0.2502; 0.9795 0.4929 0.9983; 0.9833 0.4993 0.5002; 0.0090 0.2559 0.7470; 0.0209 0.2618 0.2596; 0.7624 0.9869 0.7525; 0.7697 0.9952 0.2444; 0.7369 0.7595 0.0069; 0.7287 0.7674 0.4960; 0.7652 0.4889 0.2465; 0.7309 0.2574 0.9932; 0.7378 0.2586 0.5007; 0.4835 0.9812 0.0017; 0.4833 0.9987 0.5031; 0.5162 0.7585 0.2487; 0.4815 0.4799 0.0129; 0.5063 0.2452 0.7520; 0.2631 0.9829 0.7534; 0.2496 0.0069 0.2397; 0.2368 0.7463 0.0079; 0.2333 0.7709 0.4930; 0.2653 0.4930 0.2620; 0.2229 0.2509 0.0040; 0.2376 0.2687 0.5212", "V": "0.7762 0.4991 0.7362; 0.5351 0.2452 0.2421; 0.2886 0.5060 0.7495", "O": "0.8600 0.8405 0.8663; 0.8828 0.8586 0.6208; 0.8629 0.8616 0.3721; 0.8797 0.8488 0.1251; 0.9407 0.5798 0.8124; 0.8211 0.5994 0.5884; 0.9273 0.5958 0.3289; 0.8185 0.5897 0.0728; 0.8313 0.3748 0.8606; 0.8943 0.3613 0.6206; 0.8600 0.3626 0.3759; 0.8920 0.3534 0.1230; 0.9180 0.0957 0.8142; 0.8170 0.0947 0.5723; 0.9298 0.0983 0.3292; 0.8159 0.0948 0.0735; 0.6208 0.8827 0.8794; 0.6323 0.9096 0.6197; 0.6093 0.8975 0.3730; 0.6349 0.8939 0.1260; 0.6948 0.6147 0.8213; 0.5785 0.6706 0.5629; 0.6807 0.6551 0.3210; 0.5696 0.6545 0.0710; 0.5792 0.3583 0.8933; 0.6604 0.4002 0.6441; 0.6090 0.3767 0.3612; 0.6442 0.3906 0.1217; 0.6727 0.1453 0.8284; 0.5693 0.1707 0.5701; 0.6856 0.1594 0.3201; 0.5703 0.1534 0.0931; 0.3591 0.8513 0.8805; 0.3785 0.8632 0.6170; 0.3559 0.8906 0.3719; 0.3863 0.8509 0.1248; 0.4319 0.5698 0.8284; 0.3149 0.6061 0.6072; 0.4180 0.6141 0.3309; 0.3209 0.5831 0.0822; 0.3327 0.3642 0.8880; 0.3877 0.3622 0.6450; 0.3434 0.3765 0.3979; 0.4088 0.3487 0.1563; 0.4270 0.0843 0.8315; 0.3273 0.1037 0.5907; 0.4448 0.1313 0.3220; 0.3274 0.0909 0.0743; 0.1199 0.8549 0.8657; 0.1323 0.8983 0.6209; 0.1072 0.8945 0.3737; 0.1421 0.8788 0.1277; 0.1883 0.6055 0.8374; 0.0725 0.6619 0.5703; 0.1764 0.6589 0.3292; 0.0685 0.6505 0.0770; 0.0727 0.3455 0.9085; 0.1515 0.3968 0.6610; 0.1078 0.3944 0.3926; 0.1442 0.3882 0.1393; 0.1661 0.1287 0.8446; 0.0709 0.1605 0.5793; 0.1870 0.1601 0.3462; 0.0897 0.1380 0.1155"}}, "notes_on_the_results": {"doubts": ["In r²SCAN and HSE06 the polar cell lies 28 to 32% of the way from the pure phase to the tetragonal phase, so its piezoelectric constants can be far from an undistorted one's.", "In r²SCAN+rVV10, r²SCAN and PBEsol the polar cell would deform if it were wholly free, so its permittivity is only that of a held cell.", "The polar phase's softest strain has a modulus of 40 GPa in LDA and 5 GPa in HSE06, so the constants d that involve it are uncertain.", "The polar phase's ions don't respond linearly to fields of ±1 MV/cm in r²SCAN+rVV10, so its linear values may hold only for much smaller ones.", "The methods disagree widely on the polar phase's mean static permittivity: from 28.8 to 116.1.", "In r²SCAN+rVV10, r²SCAN, PBEsol and HSE06 the tetragonal cell has distorted with the cell's own period, and only 58 to 77% of the Hf and Zr that could have eight bonds keep them. That can halve its permittivity.", "In r²SCAN+rVV10 the tetragonal cell would deform if it were wholly free, so its permittivity is only that of a held cell. The other methods weren't tested for that."]}, "run_times": ["one phase's search with PET-MAD, and its r²SCAN+rVV10 relaxations in our DFT code, 6 runs (96 atoms): 267 to 656 s each on 4 vCPUs (AMD EPYC).", "r²SCAN+rVV10 relaxations and responses to fields and strains, for 3 phases, in our DFT code (96 atoms): 5,938 s on 16 vCPUs (AMD EPYC 9755).", "the phases relaxed again in r²SCAN, in our DFT code, with steps from PET-MAD (96 atoms): 378 s on 8 vCPUs (Intel Xeon).", "r²SCAN relaxations and responses to fields and strains, for 3 phases, in our DFT code (96 atoms): 2,463 s on 16 vCPUs (Intel Xeon).", "the phases relaxed again in PBEsol, in our DFT code, with steps from PET-MAD (96 atoms): 203 s on 8 vCPUs (AMD EPYC).", "PBEsol relaxations and responses to fields and strains, for 3 phases, in our DFT code (96 atoms): 3,993 s on 16 vCPUs (Intel Xeon Platinum 8124M).", "the phases relaxed again in LDA, in our DFT code, with steps from PET-MAD (96 atoms): 252 s on 8 vCPUs (AMD EPYC).", "LDA relaxations and responses to fields and strains, for 3 phases, in our DFT code (96 atoms): 3,135 s on 16 vCPUs (AMD EPYC).", "HSE06 relaxations and responses to fields and strains, for 3 phases, in our DFT code (96 atoms): 554 s on one H100."]}